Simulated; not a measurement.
{"material": "amorphous SiO₂/largely crystalline HfO₂ with an oxide layer of Be", "family": "dipole layers between amorphous silica and largely crystalline hafnia", "design": {"dopant": "Be", "codopant": null, "share": 50}, "added_cations_1e14_per_cm2": {"Be": 7.26}, "method": "Learned potentials made this structure. NEP89 quenched the two films, and PET-MAD relaxed them, and then, with every mass set to 25 u, melted the middle of the stack at 5000 K, held it at 3200 K for 4.5 ps, cooled it to 1400 K in 9 ps and then to 100 K, and relaxed it. r²SCAN at 500 eV (PAW, Γ point, dipole correction) then relaxed it for up to 12 steps, towards 0.12 eV/Å. Atoms tagged 0 stayed where the potentials put them, and those tagged 2 moved as one body. The undoped stacks' and crystalline oxides' values were calculated beforehand in the DFT code, with the same PAW files. A threshold shift is the vacuum step of a blank, which is the same stack with a layer of HfO₂, less this stack's.", "check_against_measurements": "This method missed its check: for six elements, differences between mean shifts were 0.32 V off, where 0.25 was allowed and predicting no change gives 0.44. That supports a large change's direction, and not its size. The other quantities are unchecked. No measured shift was compared for Be.", "limits": "There is no silicon channel, gate metal or fixed charge, and the layer was put at the interface by hand. The potentials have no explicit long-range electrostatics. PET-MAD's energies favour large dipoles more than r²SCAN's do, so it probably exaggerates differences between layers. The slab's free faces can set its gap. The melt's height is fixed by an assumed volume for each oxide, which the added thickness mostly repeats.", "note": "This is one small glass. Its step scatters from glass to glass by 0.6 to 1.2 V, depending on the layer, so only the mean of many is a prediction. A state's shares are as the DFT code divides it among the atoms, and another division would give other shares.", "zero_of_the_shifts": "The blank only adds HfO₂ to HfO₂, which should shift nothing, yet its vacuum step lies 0.26 ± 0.05 V from that of the stack with no layer, for an unknown cause. So the zero of these shifts is unsure by about that much, and those from the blank were mostly more negative than the measured ones.", "threshold_shift_of_all_cells_V": {"mean": 0.151, "standard_error": 0.078, "cells": 127, "mean_from_the_stack_with_no_layer": 0.411}, "r2SCAN": {"vacuum_step_hafnia_less_silica_eV": -1.521, "slab_gap_eV": 3.476, "highest_filled_state_shares": {"Si": 0.0, "O": 0.94, "Hf": 0.06, "Be": 0.0}, "lowest_empty_state_shares": {"Si": 0.0, "O": 0.43, "Hf": 0.57, "Be": 0.0}, "threshold_shift_V": 0.361, "largest_force_left_eV_per_angstrom": 0.107, "dopants": {"Be": {"effective_coordination_number": 3.34, "oxygen_bond_angstrom": 1.583, "share_of_its_oxygens_on_Si": 0.55, "share_of_its_oxygens_on_Hf": 0.68}}, "Si_O_Si_bridges": 38, "oxygens_on_one_Si": 20, "O_O_bonds": 0}, "structure_from_the_learned_potentials": {"cell_angstrom": [10.5, 10.5, 28.0], "elements": "Si Si O O Si O Si O Si Si O O O O O O Si O O Si O O Si O O O O O Si O O O O Si O O Si Si O O Si O Si Si O O Si Si O O O O O O Si O O O O O O O Si O O Si O Si Si O O Si O O O O O O Hf O Hf O O O Hf O O O O O O O Hf O O Hf O O O Hf O Hf Hf Hf Hf O Hf O Hf Hf O Hf O O O O O Hf O O Hf Hf O O Hf Hf O O O O O O O O O Hf Hf O O O Hf O Hf Hf Be Be Be Be Be Be O Be O O O O Be O O O", "tags": "0101000011100001110111100100111111100110000111000101011000111001111011102221111221112111112212221111212212212112212121122121211112111222112111121111111111111111", "positions_angstrom": [[4.026, 0.804, 6.146], [8.095, 3.834, 11.571], [7.85, 9.579, 5.3], [6.439, 7.544, 9.838], [6.425, 9.243, 6.058], [7.815, 1.216, 8.514], [9.622, 6.257, 5.975], [5.628, 2.714, 8.793], [5.995, 5.299, 13.22], [2.664, 2.471, 10.72], [3.312, 7.545, 10.602], [0.784, 2.546, 5.455], [5.471, 4.987, 5.506], [0.204, 5.222, 5.275], [9.85, 6.064, 7.594], [4.226, 7.351, 8.286], [6.941, 2.131, 9.545], [2.222, 9.34, 8.963], [6.724, 6.075, 7.567], [5.671, 6.65, 8.78], [0.195, 4.591, 9.886], [3.379, 3.747, 10.048], [0.385, 5.443, 14.768], [9.876, 7.841, 5.628], [8.093, 5.905, 5.466], [1.845, 6.166, 14.789], [2.8, 4.302, 5.394], [1.184, 4.244, 7.468], [7.27, 7.845, 14.515], [6.45, 1.294, 10.888], [1.608, 6.594, 8.765], [1.876, 1.64, 9.59], [6.7, 4.192, 12.287], [4.653, 4.0, 9.074], [5.386, 5.288, 9.656], [3.598, 0.368, 7.679], [8.024, 10.09, 8.423], [2.767, 7.758, 9.058], [7.235, 6.475, 13.527], [4.524, 2.376, 5.99], [1.084, 0.961, 5.758], [5.212, 10.276, 5.674], [9.383, 9.387, 5.87], [0.597, 10.244, 12.732], [4.764, 3.38, 17.051], [3.854, 1.549, 11.207], [1.238, 4.073, 5.856], [2.177, 0.593, 8.468], [4.113, 4.438, 7.647], [4.971, 10.014, 12.21], [6.049, 7.687, 5.659], [9.887, 6.481, 13.872], [2.629, 0.649, 5.277], [8.283, 9.422, 9.878], [5.193, 1.095, 11.908], [6.734, 9.429, 7.66], [9.28, 9.691, 7.475], [1.032, 0.646, 7.346], [7.809, 3.407, 10.034], [1.568, 2.873, 11.82], [4.782, 5.929, 12.342], [10.432, 10.447, 5.177], [4.257, 4.004, 6.089], [0.708, 8.775, 13.437], [7.137, 7.557, 16.084], [3.411, 6.69, 11.933], [10.477, 10.058, 11.292], [0.467, 5.274, 8.488], [4.567, 9.121, 13.472], [8.592, 8.794, 14.379], [3.731, 9.638, 14.743], [6.55, 6.152, 5.973], [5.5, 9.827, 22.011], [7.966, 8.408, 20.669], [2.95, 9.95, 22.125], [4.38, 10.147, 17.48], [10.06, 0.707, 13.642], [0.199, 1.238, 20.097], [4.418, 2.969, 15.128], [10.473, 9.978, 22.168], [9.802, 1.404, 21.815], [0.148, 1.435, 15.968], [2.514, 8.526, 16.685], [4.691, 6.499, 17.555], [9.569, 4.741, 21.682], [1.866, 6.921, 18.425], [0.278, 8.16, 15.698], [9.51, 7.069, 18.027], [2.857, 3.475, 14.133], [0.114, 4.974, 19.914], [3.061, 6.608, 22.052], [7.99, 4.556, 20.498], [8.995, 0.322, 15.591], [0.565, 3.067, 21.961], [8.434, 6.434, 22.143], [6.721, 10.012, 20.442], [6.924, 9.992, 18.425], [1.28, 10.129, 18.432], [5.414, 5.021, 19.977], [0.619, 8.336, 17.671], [5.529, 1.352, 20.206], [3.816, 8.097, 18.17], [4.205, 8.29, 21.563], [1.895, 3.063, 20.436], [5.909, 1.179, 17.741], [2.718, 8.317, 20.149], [1.606, 10.014, 20.518], [9.274, 9.606, 17.202], [4.257, 1.104, 21.816], [0.486, 1.556, 17.998], [7.714, 0.972, 14.083], [9.627, 8.083, 21.72], [0.374, 6.493, 22.024], [5.229, 8.424, 19.8], [2.795, 4.855, 20.208], [9.478, 2.9, 18.195], [5.782, 1.794, 22.823], [5.842, 4.819, 17.978], [1.953, 0.546, 13.066], [8.652, 3.013, 22.524], [6.931, 6.382, 20.625], [1.515, 2.071, 14.323], [8.04, 0.924, 21.094], [1.714, 2.902, 18.419], [4.324, 4.991, 21.717], [9.567, 4.965, 17.994], [5.347, 1.847, 13.346], [5.976, 8.63, 14.028], [5.523, 4.619, 14.58], [3.481, 3.068, 21.886], [0.229, 8.301, 20.113], [7.079, 6.586, 18.678], [10.46, 5.089, 16.278], [5.553, 6.82, 21.999], [2.735, 1.199, 20.294], [1.688, 6.518, 20.454], [0.581, 4.581, 11.849], [6.714, 2.803, 18.629], [6.013, 4.346, 22.503], [5.44, 1.111, 15.686], [2.132, 8.102, 14.82], [3.496, 7.902, 13.105], [7.841, 8.2, 17.777], [6.842, 2.861, 21.584], [8.788, 1.466, 13.094], [6.279, 1.185, 14.39], [8.786, 6.531, 12.56], [9.392, 9.089, 10.97], [3.92, 0.194, 15.986], [10.002, 8.047, 14.327], [7.766, 4.508, 17.226], [7.649, 8.056, 10.448], [7.79, 1.473, 16.738], [0.342, 4.048, 13.904], [8.725, 7.792, 11.576], [2.904, 1.447, 15.651], [7.975, 2.857, 17.66], [2.051, 5.839, 12.053], [9.026, 5.158, 11.8], [8.949, 2.648, 12.219]]}, "structure_after_r2SCAN": {"cell_angstrom": [10.5, 10.5, 28.0], "elements": "Si Si O O Si O Si O Si Si O O O O O O Si O O Si O O Si O O O O O Si O O O O Si O O Si Si O O Si O Si Si O O Si Si O O O O O O Si O O O O O O O Si O O Si O Si Si O O Si O O O O O O Hf O Hf O O O Hf O O O O O O O Hf O O Hf O O O Hf O Hf Hf Hf Hf O Hf O Hf Hf O Hf O O O O O Hf O O Hf Hf O O Hf Hf O O O O O O O O O Hf Hf O O O Hf O Hf Hf Be Be Be Be Be Be O Be O O O O Be O O O", "tags": "0101000011100001110111100100111111100110000111000101011000111001111011102221111221112111112212221111212212212112212121122121211112111222112111121111111111111111", "positions_angstrom": [[4.026, 0.804, 6.146], [8.066, 3.914, 11.59], [7.85, 9.579, 5.3], [6.489, 7.515, 9.839], [6.425, 9.243, 6.058], [7.815, 1.216, 8.514], [9.622, 6.257, 5.975], [5.628, 2.714, 8.793], [5.973, 5.402, 13.239], [2.638, 2.507, 10.724], [3.29, 7.599, 10.622], [0.784, 2.546, 5.455], [5.471, 4.987, 5.506], [0.204, 5.222, 5.275], [9.85, 6.064, 7.594], [4.239, 7.357, 8.319], [6.944, 2.144, 9.555], [2.215, 9.349, 8.962], [6.724, 6.075, 7.567], [5.684, 6.642, 8.792], [0.189, 4.627, 9.903], [3.36, 3.761, 10.025], [0.35, 5.542, 14.812], [9.876, 7.841, 5.628], [8.093, 5.905, 5.466], [1.801, 6.284, 14.864], [2.8, 4.302, 5.394], [1.184, 4.244, 7.468], [7.222, 7.922, 14.568], [6.43, 1.34, 10.915], [1.618, 6.596, 8.768], [1.884, 1.631, 9.603], [6.658, 4.319, 12.262], [4.65, 4.002, 9.072], [5.386, 5.282, 9.666], [3.598, 0.368, 7.679], [8.024, 10.09, 8.423], [2.766, 7.768, 9.063], [7.22, 6.546, 13.585], [4.524, 2.376, 5.99], [1.084, 0.961, 5.758], [5.212, 10.276, 5.674], [9.383, 9.387, 5.87], [0.549, 10.359, 12.805], [4.761, 3.508, 17.088], [3.827, 1.617, 11.27], [1.238, 4.073, 5.856], [2.177, 0.593, 8.468], [4.113, 4.438, 7.647], [4.953, 10.106, 12.294], [6.049, 7.687, 5.659], [9.857, 6.582, 13.921], [2.629, 0.649, 5.277], [8.282, 9.44, 9.883], [5.178, 1.177, 11.95], [6.734, 9.429, 7.66], [9.28, 9.691, 7.475], [1.032, 0.646, 7.346], [7.81, 3.422, 10.062], [1.537, 2.94, 11.808], [4.751, 6.064, 12.405], [10.432, 10.447, 5.177], [4.257, 4.004, 6.089], [0.654, 8.889, 13.506], [7.086, 7.683, 16.154], [3.364, 6.79, 11.98], [10.399, 10.178, 11.376], [0.467, 5.274, 8.488], [4.507, 9.2, 13.532], [8.528, 8.881, 14.416], [3.698, 9.728, 14.816], [6.55, 6.152, 5.973], [5.402, 9.984, 22.114], [7.867, 8.564, 20.772], [2.852, 10.107, 22.228], [4.342, 10.268, 17.541], [10.037, 0.831, 13.734], [0.108, 1.41, 20.201], [4.398, 3.074, 15.163], [10.375, 10.135, 22.271], [9.703, 1.561, 21.918], [0.105, 1.561, 16.072], [2.429, 8.67, 16.766], [4.613, 6.653, 17.666], [9.47, 4.898, 21.785], [1.765, 7.078, 18.523], [0.208, 8.291, 15.759], [9.429, 7.205, 18.105], [2.828, 3.561, 14.18], [0.028, 5.128, 20.013], [2.963, 6.765, 22.155], [7.891, 4.712, 20.601], [8.96, 0.462, 15.688], [0.467, 3.224, 22.064], [8.336, 6.59, 22.246], [6.623, 10.169, 20.545], [6.865, 10.141, 18.525], [1.183, 10.276, 18.537], [5.328, 5.15, 20.076], [0.532, 8.488, 17.737], [5.431, 1.508, 20.309], [3.725, 8.248, 18.259], [4.106, 8.447, 21.666], [1.796, 3.22, 20.539], [5.87, 1.331, 17.802], [2.619, 8.474, 20.252], [1.508, 10.17, 20.621], [9.194, 9.724, 17.277], [4.158, 1.261, 21.918], [0.421, 1.708, 18.106], [7.684, 1.073, 14.178], [9.528, 8.24, 21.823], [0.276, 6.65, 22.127], [5.133, 8.578, 19.905], [2.697, 5.012, 20.311], [9.422, 3.06, 18.301], [5.684, 1.951, 22.926], [5.786, 4.951, 18.078], [1.915, 0.648, 13.139], [8.554, 3.17, 22.627], [6.832, 6.539, 20.728], [1.488, 2.161, 14.408], [7.942, 1.08, 21.197], [1.654, 3.05, 18.513], [4.226, 5.148, 21.82], [9.535, 5.117, 18.059], [5.34, 1.947, 13.382], [5.89, 8.639, 14.079], [5.508, 4.695, 14.59], [3.382, 3.225, 21.989], [0.125, 8.45, 20.22], [6.992, 6.73, 18.775], [10.4, 5.204, 16.324], [5.455, 6.977, 22.102], [2.636, 1.356, 20.397], [1.59, 6.674, 20.557], [0.562, 4.643, 11.869], [6.66, 2.944, 18.732], [5.914, 4.503, 22.606], [5.424, 1.217, 15.744], [2.07, 8.219, 14.893], [3.401, 8.022, 13.136], [7.75, 8.331, 17.859], [6.744, 3.018, 21.687], [8.755, 1.569, 13.186], [6.244, 1.291, 14.442], [8.778, 6.608, 12.603], [9.35, 9.171, 11.029], [3.892, 0.29, 16.052], [9.945, 8.153, 14.379], [7.719, 4.664, 17.341], [7.662, 8.084, 10.468], [7.763, 1.621, 16.847], [0.322, 4.144, 13.951], [8.709, 7.863, 11.626], [2.886, 1.54, 15.716], [7.929, 3.017, 17.773], [2.021, 5.912, 12.1], [9.012, 5.234, 11.825], [8.889, 2.742, 12.298]]}, "run_times": ["melt and quench of 2 cells with the learned potential PET-MAD, 64 runs (160 atoms): 2,552 to 5,423 s each on 4 vCPUs (AMD EPYC, Intel Xeon).", "r²SCAN relaxation, 127 runs (160 atoms): 100 to 763 s each on 16 vCPUs (AMD EPYC, Intel Xeon).", "HSE06 single point, 4 runs (160 atoms): 381 to 795 s each on 16 vCPUs (AMD EPYC, Intel Xeon)."]}